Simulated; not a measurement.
{"formula": "CdMnBr4", "space_group": "R-3m", "property": "effective masses", "method": {"name": "r²SCAN+U+rVV10 without spin–orbit coupling or phonons, as the bare bands' conductivity masses, averaged over each edge's carriers at 300 K", "program": "The DFT code and BoltzTraP2 26.3.1", "known_error": "We have no test on magnets, whose masses depend strongly on the functional and the U."}, "notes": ["A carrier's mass is the harmonic mean over directions.", "The distance to the next band is the least at one k-point, among the states within 0.1 eV of the edge.", "A density-of-states mass is that of one band with both spins which would hold as many carriers.", "Spin–orbit coupling splits a degenerate valence top, and can make the holes' density-of-states mass lighter.", "The moments are held in their order, which a real crystal may have lost at 300 K. Another order, even of nearly the same energy, can halve or double a heavy mass.", "Values are capped at 50 mₑ. A heavier mass is only rough, and the interpolation's noise can make it far too light.", "These masses can depend strongly on the U, and with the same U two codes differed by a quarter in one of our tests. Real carriers in such a crystal may hop as small polarons, which are left out.", "The remaining notes are on the crystal's structure and ground state.", "In our tests on five chlorides and bromides, the gap in r²SCAN with a U was up to 1.5 eV too narrow.", "r²SCAN+U+rVV10 can choose the wrong magnetic order, or give one to a crystal that really has none."], "caution": "The crystal's structure or ground state is in some doubt; see the notes after the results.", "structure": {"cell": {"a": 3.92, "c": 37.673}, "sites": [["Cd", "3a", 0, 0, 0], ["Mn", "3b", 0, 0, 0.5], ["Br", "6c", 0, 0, 0.2063], ["Br", "6c", 0, 0, 0.3757]], "relaxed_in": "r²SCAN+U+rVV10 (U = 1.7 eV on Mn)", "starting_structure": "a calculated one, made by putting other elements into a structure from the Materials Project or the Crystallography Open Database and relaxing it with the learned potential PET-OMat"}, "values": {"electron_mass_mₑ": 0.33, "electron_masses_by_direction_mₑ": {"in the ab plane": 0.31, "along c": 0.38}, "electron_density_of_states_mass_mₑ": 0.2, "effective_density_of_conduction_states_at_300_K_per_cm3": 2.3e+18, "conduction_bottom_at": "Γ", "distance_to_the_next_conduction_band_of_its_spin_eV": 1.3, "distance_to_the_conduction_bottom_of_the_other_spin_eV": 0.15, "hole_mass_mₑ": 2.6, "hole_masses_by_direction_mₑ": {"in the ab plane": 1.7, "along c": "over 50"}, "hole_density_of_states_mass_mₑ": 3.5, "effective_density_of_valence_states_at_300_K_per_cm3": 1.6e+20, "valence_top_at": "Γ", "distance_to_the_next_valence_band_of_its_spin_eV": 0.0, "distance_to_the_valence_top_of_the_other_spin_eV": 0.53}, "ground_state": {"method": "r²SCAN+U+rVV10", "program": "dft", "energy_above_hull_meV_per_atom": 3, "magnetic_order": "ferromagnetic", "kind_of_order_is_decided_in_this_method": false}, "notes_on_the_results": {"notes": ["Holes, whose edge lies at Γ: 1.74 mₑ in the ab plane and 280 along c, with a harmonic mean of 2.61. Their density-of-states mass, that of one band with both spins which would hold as many carriers as all their valleys do, is 3.45 mₑ. Two bands of one spin meet at the edge, to within 5 meV. The other spin's edge lies about 0.53 eV lower.", "The remaining notes are on the crystal's structure and ground state.", "The magnetic order is undecided, since the lowest states are too close to rank with confidence.", "The gap depends on the order: in r²SCAN+U+rVV10 and on the same k-points, another state, with opposed spins and no net moment, has a gap that is 0.07 eV wider."]}, "run_times": {"this_property": ["r²SCAN+U+rVV10 single point with band energies, 5 runs (6 atoms, 338 k-points, spin-polarised): from 10 s (bands at 48 k-points) to 19 s (bands at 320 k-points) on 16 vCPUs, summing to 71 s.", "r²SCAN+U+rVV10 single point with band energies (6 atoms, 338 k-points, bands at 12 k-points, spin-polarised): 16 s on 4 vCPUs (Intel Xeon).", "BoltzTraP2, band interpolation and Boltzmann transport (6 atoms, 4 bands, 292 irreducible k-points): 22 s on 4 vCPUs (AMD EPYC).", "Together these used 21 vCPU-minutes."]}}